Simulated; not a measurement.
{"material": "amorphous SiO₂/largely crystalline HfO₂ with an oxide layer of 75% B and 25% Pm", "family": "dipole layers between amorphous silica and largely crystalline hafnia", "design": {"dopant": "B", "codopant": "Pm", "share": 25}, "added_cations_1e14_per_cm2": {"B": 5.44, "Pm": 1.81}, "method": "Learned potentials made this structure. NEP89 quenched the two films, and PET-MAD relaxed them, and then, with every mass set to 25 u, melted the middle of the stack at 5000 K, held it at 3200 K for 4.5 ps, cooled it to 1400 K in 9 ps and then to 100 K, and relaxed it. r²SCAN in our DFT code at 500 eV (PAW, Γ point, dipole correction) then relaxed it for up to 12 steps, towards 0.12 eV/Å. Atoms tagged 0 stayed where the potentials put them, and those tagged 2 moved as one body. The undoped stacks' and crystalline oxides' values were calculated beforehand in our DFT code, with the same PAW files. A threshold shift is the vacuum step of a blank, which is the same stack with a layer of HfO₂, less this stack's. The learned potential is poor for open 4f shells, so it melted La in place of Pm, and only the DFT relaxation tells the two apart. There Pm is trivalent, with its 4f electrons held in the core, so their levels are left out of the gap.", "check_against_measurements": "This method missed its check: for six elements, differences between mean shifts were 0.32 V off, where 0.25 was allowed and predicting no change gives 0.44. That supports a large change's direction, and not its size. The other quantities are unchecked. No measured shift was compared for B. No measured shift was compared for Pm.", "limits": "There is no silicon channel, gate metal or fixed charge, and the layer was put at the interface by hand. The potentials have no explicit long-range electrostatics. PET-MAD's energies favour large dipoles more than r²SCAN's do, so it probably exaggerates differences between layers. The slab's free faces can set its gap. The melt's height is fixed by an assumed volume for each oxide, which the added thickness mostly repeats.", "note": "This is one small glass. Its step scatters from glass to glass by 0.6 to 1.2 V, depending on the layer, so only the mean of many is a prediction. A state's shares are as our DFT code divides it among the atoms, and another division would give other shares.", "caution": "Some of these results are doubtful; see the notes after them.", "zero_of_the_shifts": "The blank only adds HfO₂ to HfO₂, which should shift nothing, yet its vacuum step lies 0.26 ± 0.05 V from that of the stack with no layer, for an unknown cause. So the zero of these shifts is unsure by about that much, and those from the blank were mostly more negative than the measured ones.", "threshold_shift_of_all_cells_V": {"mean": -0.311, "standard_error": 0.077, "cells": 128, "mean_from_the_stack_with_no_layer": -0.047}, "r2SCAN": {"vacuum_step_hafnia_less_silica_eV": -1.198, "slab_gap_eV": 4.438, "highest_filled_state_shares": {"Si": 0.0, "O": 0.95, "Hf": 0.05, "B": 0.0, "Pm": 0.0}, "lowest_empty_state_shares": {"Si": 0.0, "O": 0.41, "Hf": 0.59, "B": 0.0, "Pm": 0.0}, "threshold_shift_V": -0.668, "largest_force_left_eV_per_angstrom": 0.078, "dopants": {"B": {"effective_coordination_number": 3.15, "oxygen_bond_angstrom": 1.388, "share_of_its_oxygens_on_Si": 0.29, "share_of_its_oxygens_on_Hf": 0.59}, "Pm": {"effective_coordination_number": 5.34, "oxygen_bond_angstrom": 2.386, "share_of_its_oxygens_on_Si": 0.42, "share_of_its_oxygens_on_Hf": 0.67}}, "Si_O_Si_bridges": 43, "oxygens_on_one_Si": 10, "O_O_bonds": 0}, "structure_from_the_learned_potentials": {"cell_angstrom": [10.5, 10.5, 29.0], "elements": "Si O O O O Si O Si O O O O O O O O Si O O O O Si Si O Si Si Si Si O O O O O O O O O Si O O O Si Si O O O Si O Si Si Si Si O O Si O O O O O O O Si Si O O Si Si O Si O O O O O O O Hf O O O O O O Hf Hf Hf Hf Hf Hf Hf O O Hf Hf Hf Hf Hf Hf Hf Hf Hf Hf O O O O O Hf O O O Hf O O Hf O O O O O O O O O O O O O Hf O O Hf O O O O O Hf O O O O O B O O O O O B B O Pm O B B Pm O O O O B O", "tags": "00000110011001011111111110001000100000011011111001110100100101001111111022111212111212111222212111111221221221112122111222122212221122221112211211111111111111111111", "positions_angstrom": [[9.438, 1.567, 7.48], [3.667, 6.087, 7.639], [10.252, 8.343, 5.859], [7.912, 2.169, 7.632], [0.241, 3.894, 8.761], [1.038, 7.074, 11.31], [9.938, 2.29, 12.837], [0.986, 3.529, 7.387], [6.335, 0.138, 7.394], [6.057, 4.146, 10.855], [3.286, 1.933, 12.647], [3.45, 8.221, 9.162], [4.907, 9.695, 5.502], [1.207, 5.717, 10.422], [9.073, 8.654, 8.358], [1.766, 3.975, 12.854], [1.179, 9.569, 14.808], [7.961, 2.428, 11.128], [0.34, 8.891, 18.16], [5.325, 8.989, 15.924], [2.358, 7.416, 12.134], [4.768, 5.132, 10.836], [9.967, 0.592, 12.824], [0.722, 8.013, 14.895], [10.362, 5.05, 9.785], [6.342, 1.71, 7.749], [2.511, 9.424, 8.572], [1.383, 8.343, 6.063], [4.997, 0.333, 14.152], [2.467, 2.821, 7.51], [5.47, 8.047, 7.443], [5.261, 2.635, 6.933], [5.036, 2.934, 14.43], [9.355, 0.16, 6.699], [1.267, 4.969, 6.713], [10.402, 2.577, 6.624], [9.43, 6.233, 9.099], [3.481, 10.419, 5.914], [10.253, 1.352, 8.874], [1.848, 10.403, 9.659], [5.07, 6.227, 9.642], [2.72, 5.62, 6.393], [4.752, 1.786, 13.35], [9.611, 4.375, 11.037], [6.007, 1.912, 9.354], [4.413, 8.345, 13.479], [2.526, 3.068, 11.74], [7.583, 8.795, 6.114], [6.082, 9.27, 6.579], [6.376, 2.544, 10.802], [3.634, 6.965, 13.068], [9.499, 7.78, 9.614], [2.229, 6.995, 5.629], [10.192, 0.326, 11.227], [9.071, 9.065, 6.77], [2.196, 9.582, 5.344], [1.508, 2.257, 10.746], [1.453, 8.596, 7.669], [3.56, 4.339, 5.726], [4.643, 6.032, 12.182], [3.37, 10.364, 7.554], [0.489, 8.142, 10.196], [4.518, 7.212, 8.451], [3.714, 2.834, 6.413], [0.484, 2.135, 15.267], [7.986, 6.598, 12.863], [4.33, 9.418, 14.695], [8.946, 3.316, 12.035], [3.516, 4.047, 10.847], [0.71, 0.966, 10.13], [5.717, 1.748, 12.041], [3.457, 1.497, 5.483], [0.247, 9.828, 21.63], [3.751, 2.054, 21.838], [1.966, 0.712, 20.021], [5.51, 0.765, 19.887], [7.015, 3.611, 17.949], [7.25, 0.582, 23.218], [5.474, 3.527, 20.048], [7.246, 9.828, 21.631], [5.617, 6.1, 19.371], [3.75, 6.494, 17.686], [2.369, 3.178, 19.738], [5.498, 6.989, 23.649], [7.3, 4.853, 19.576], [3.749, 0.58, 23.217], [0.186, 10.222, 19.626], [7.228, 10.143, 19.489], [2.028, 7.537, 18.255], [1.998, 8.419, 22.114], [8.999, 3.172, 22.134], [8.996, 4.546, 23.603], [1.999, 1.732, 23.654], [9.12, 7.734, 17.979], [5.498, 8.419, 22.114], [3.746, 10.149, 19.603], [0.901, 3.951, 14.605], [8.693, 2.465, 18.116], [5.324, 7.78, 17.925], [3.905, 4.971, 19.43], [5.38, 2.262, 18.477], [7.247, 5.839, 23.228], [3.748, 5.839, 23.228], [6.886, 1.026, 17.785], [8.997, 6.988, 23.649], [5.497, 9.793, 23.581], [3.499, 1.372, 18.43], [1.996, 4.546, 23.603], [5.499, 3.171, 22.135], [6.307, 6.464, 16.685], [3.259, 6.176, 14.405], [2.067, 8.582, 20.012], [0.248, 5.838, 23.227], [3.576, 8.954, 17.983], [3.746, 4.579, 21.649], [0.249, 0.582, 23.217], [7.338, 8.857, 17.891], [8.691, 0.064, 13.656], [4.209, 3.848, 17.824], [0.247, 4.58, 21.647], [5.498, 4.547, 23.602], [7.248, 4.581, 21.648], [1.916, 5.663, 19.11], [0.248, 2.057, 21.838], [9.001, 9.791, 23.582], [1.997, 6.988, 23.647], [9.087, 1.3, 16.435], [3.748, 7.302, 21.832], [0.247, 7.302, 21.83], [8.998, 8.418, 22.114], [8.605, 6.176, 18.942], [8.715, 3.375, 19.962], [2.0, 3.171, 22.134], [8.999, 1.731, 23.656], [7.248, 7.302, 21.831], [7.25, 2.057, 21.84], [5.494, 8.756, 19.804], [9.888, 3.918, 17.451], [1.228, 3.983, 17.97], [5.501, 1.731, 23.656], [1.999, 9.794, 23.582], [0.505, 6.767, 16.951], [8.983, 8.795, 19.931], [3.743, 9.827, 21.629], [7.372, 6.554, 15.837], [2.772, 9.638, 15.104], [0.053, 5.713, 14.864], [0.306, 10.344, 15.944], [10.246, 6.9, 12.299], [7.308, 5.582, 14.848], [2.216, 1.839, 19.107], [0.416, 6.83, 15.54], [0.811, 10.344, 13.433], [4.579, 4.832, 15.658], [8.302, 4.214, 13.242], [7.93, 5.473, 13.622], [8.922, 7.122, 12.023], [7.49, 10.169, 15.578], [2.089, 4.173, 16.166], [8.377, 7.474, 16.005], [9.014, 0.778, 19.337], [1.051, 1.944, 18.243], [10.342, 1.144, 15.891], [8.507, 7.833, 10.919]]}, "structure_after_r2SCAN": {"cell_angstrom": [10.5, 10.5, 29.0], "elements": "Si O O O O Si O Si O O O O O O O O Si O O O O Si Si O Si Si Si Si O O O O O O O O O Si O O O Si Si O O O Si O Si Si Si Si O O Si O O O O O O O Si Si O O Si Si O Si O O O O O O O Hf O O O O O O Hf Hf Hf Hf Hf Hf Hf O O Hf Hf Hf Hf Hf Hf Hf Hf Hf Hf O O O O O Hf O O O Hf O O Hf O O O O O O O O O O O O O Hf O O Hf O O O O O Hf O O O O O B O O O O O B B O Pm O B B Pm O O O O B O", "tags": "00000110011001011111111110001000100000011011111001110100100101001111111022111212111212111222212111111221221221112122111222122212221122221112211211111111111111111111", "positions_angstrom": [[9.438, 1.567, 7.48], [3.667, 6.087, 7.639], [10.252, 8.343, 5.859], [7.912, 2.169, 7.632], [0.241, 3.894, 8.761], [1.058, 7.107, 11.248], [9.934, 2.315, 12.748], [0.986, 3.529, 7.387], [6.335, 0.138, 7.394], [6.083, 4.179, 10.801], [3.318, 1.94, 12.545], [3.45, 8.221, 9.162], [4.907, 9.695, 5.502], [1.235, 5.742, 10.372], [9.073, 8.654, 8.358], [1.792, 4.0, 12.793], [1.194, 9.615, 14.656], [7.995, 2.457, 10.983], [0.203, 8.995, 17.93], [5.31, 9.025, 15.698], [2.393, 7.483, 12.02], [4.776, 5.139, 10.799], [9.912, 0.617, 12.745], [0.691, 8.078, 14.739], [10.382, 5.068, 9.766], [6.342, 1.71, 7.749], [2.511, 9.424, 8.572], [1.383, 8.343, 6.063], [5.053, 0.434, 14.079], [2.467, 2.821, 7.51], [5.47, 8.047, 7.443], [5.261, 2.635, 6.933], [4.955, 3.042, 14.374], [9.355, 0.16, 6.699], [1.267, 4.969, 6.713], [10.402, 2.577, 6.624], [9.43, 6.233, 9.099], [3.481, 10.419, 5.914], [10.253, 1.352, 8.874], [1.855, 10.404, 9.66], [5.091, 6.245, 9.629], [2.72, 5.62, 6.393], [4.759, 1.887, 13.292], [9.644, 4.422, 11.036], [5.973, 1.909, 9.34], [4.498, 8.485, 13.19], [2.531, 3.081, 11.676], [7.583, 8.795, 6.114], [6.082, 9.27, 6.579], [6.399, 2.582, 10.747], [3.68, 7.084, 12.945], [9.497, 7.784, 9.602], [2.229, 6.995, 5.629], [10.134, 0.331, 11.158], [9.071, 9.065, 6.77], [2.196, 9.582, 5.344], [1.496, 2.263, 10.715], [1.453, 8.596, 7.669], [3.56, 4.339, 5.726], [4.635, 6.017, 12.156], [3.37, 10.364, 7.554], [0.492, 8.163, 10.143], [4.518, 7.212, 8.451], [3.714, 2.834, 6.413], [0.44, 2.171, 15.134], [8.003, 6.547, 12.769], [4.354, 9.478, 14.462], [8.937, 3.325, 11.946], [3.532, 4.048, 10.782], [0.708, 0.961, 10.115], [5.789, 1.849, 12.041], [3.457, 1.497, 5.483], [0.116, 10.007, 21.303], [3.62, 2.233, 21.511], [1.834, 0.866, 19.741], [5.38, 0.924, 19.535], [6.887, 3.739, 17.633], [7.119, 0.761, 22.892], [5.34, 3.664, 19.724], [7.115, 10.006, 21.304], [5.497, 6.254, 19.116], [3.639, 6.624, 17.448], [2.206, 3.338, 19.443], [5.367, 7.168, 23.322], [7.151, 4.988, 19.253], [3.618, 0.759, 22.89], [0.037, 10.419, 19.306], [7.102, 10.288, 19.176], [1.912, 7.685, 17.978], [1.867, 8.598, 21.787], [8.868, 3.351, 21.807], [8.866, 4.725, 23.276], [1.869, 1.911, 23.327], [8.997, 7.845, 17.711], [5.368, 8.598, 21.787], [3.603, 10.31, 19.274], [0.744, 3.978, 14.446], [8.57, 2.602, 17.794], [5.21, 7.917, 17.642], [3.786, 5.138, 19.136], [5.234, 2.406, 18.139], [7.117, 6.017, 22.902], [3.617, 6.018, 22.901], [6.746, 1.164, 17.404], [8.867, 7.166, 23.322], [5.366, 9.972, 23.254], [3.322, 1.545, 18.125], [1.865, 4.725, 23.276], [5.368, 3.349, 21.808], [6.145, 6.505, 16.463], [3.297, 6.459, 14.355], [1.986, 8.745, 19.701], [0.117, 6.017, 22.9], [3.461, 9.1, 17.662], [3.615, 4.757, 21.322], [0.118, 0.761, 22.89], [7.246, 9.009, 17.57], [8.636, 0.115, 13.573], [4.094, 4.008, 17.538], [0.116, 4.759, 21.321], [5.367, 4.726, 23.276], [7.118, 4.759, 21.321], [1.792, 5.828, 18.855], [0.118, 2.236, 21.512], [8.87, 9.97, 23.255], [1.866, 7.167, 23.32], [9.08, 1.234, 16.278], [3.618, 7.481, 21.505], [0.116, 7.48, 21.504], [8.868, 8.596, 21.787], [8.48, 6.314, 18.696], [8.614, 3.54, 19.616], [1.869, 3.35, 21.807], [8.868, 1.91, 23.329], [7.117, 7.48, 21.504], [7.119, 2.235, 21.513], [5.373, 8.92, 19.493], [9.752, 4.022, 17.039], [1.047, 4.174, 17.73], [5.37, 1.91, 23.329], [1.868, 9.972, 23.256], [0.384, 6.821, 16.747], [8.831, 8.966, 19.63], [3.613, 10.006, 21.302], [7.239, 6.549, 15.647], [2.8, 9.664, 14.834], [-0.034, 5.786, 14.645], [0.464, 10.42, 15.852], [10.268, 6.932, 12.234], [7.164, 5.54, 14.693], [2.047, 1.992, 18.828], [0.326, 6.886, 15.338], [0.77, 10.394, 13.312], [4.46, 4.964, 15.489], [8.247, 4.159, 13.17], [7.868, 5.428, 13.517], [8.938, 7.125, 11.973], [7.325, 10.369, 15.423], [1.966, 4.305, 15.959], [8.265, 7.433, 15.8], [8.84, 0.948, 19.075], [0.843, 2.095, 18.01], [10.362, 1.152, 15.77], [8.507, 7.869, 10.897]]}, "notes_on_the_results": {"known_limit": "Where our DFT code holds a lanthanide's 4f shell in the core, it uses pslibrary's PAW files with an added f projector. That projector was set by agreement with VASP, so a repeat in VASP isn't wholly independent. "}, "run_times": ["melt and quench of 2 cells with the learned potential PET-MAD, 64 runs (164 atoms): 3,337 to 7,454 s each on 4 vCPUs (AMD EPYC).", "r²SCAN relaxation in our DFT code, 128 runs (164 atoms): 127 to 736 s each on 16 vCPUs (AMD EPYC, Intel Xeon).", "HSE06 single point in our DFT code, 4 runs (164 atoms): 388 to 731 s each on 16 vCPUs (AMD EPYC, Intel Xeon)."]}